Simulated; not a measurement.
{"material": "amorphous Al₀.₈Zr₀.₂O₁.₆ on Ge₇Sn", "family": "amorphous insulators on silicon, germanium and other cubic channels", "design": {"channel": "Ge7Sn", "host": "Al", "guest": "Zr", "share": 0.2, "nitrogen": 0}, "what": "one periodic stack of amorphous Al₀.₈Zr₀.₂O₁.₆ and Ge₇Sn(001), with two interfaces", "formula": "Al48Sn12Zr12Ge76O112", "method": "A stack is periodic, with two abrupt interfaces on Ge₇Sn(001), and has no native oxide, interlayer, hydrogen or fixed charge. The insulator has just enough extra anions to take the electrons of the faces' cut bonds. The channel is an unstrained, ordered cell of eight atoms, and not a random alloy. The insulator was melted and quenched between the faces by the learned potential PET-MAD, with every mass set to 25 u, under restraints that keep the channel whole, its back bonds free of anions, the anions apart and the film unpolarised. Then r²SCAN relaxed it for up to about eight steps at one k-point, with the channel's inner planes held, and lined up the two sides by the potentials at their atoms. The insulator's edges are medians over 6 cells of the glass alone, which PET-MAD quenched and r²SCAN relaxed. They are from PBE0 with 1/ε∞ of exact exchange, in one snapshot of PET-MAD's zero-point and 300 K vibrations. The channel's edges are HSE06's at r²SCAN's lattice, with the valence edge raised as spin–orbit coupling raises r²SCAN's. The code is our DFT code, but for the channel's lattice and spin–orbit shift and the glass's ε∞, which are VASP's.", "check_against_measurements": {"summary": "This method failed its check, against internal photoemission from one group on 12 channels and photoemission from seven groups on silicon. Between channels, a change in the insulator's conduction edge over the channel's valence edge was 0.68 eV off (root mean square), where 0.5 was allowed and predicting no change gives 0.70. A change of insulator was 0.69 eV off for electrons, against 0.64, and 0.87 for holes, against 0.92. Without silica, both were about twice as far off as predicting no change. Against internal photoemission, the conduction edges of insulators other than silica lay 0.5 eV too low on silicon, on average, and 0.5 eV too high on germanium. Barriers for holes were 0.7 eV too high on average, and Al₂O₃'s and HfO₂'s on silicon 0.9 to 2.3 eV too high. Nine of the alloy channels weren't compared, SiGe among them. The channel's gap, which the barrier for electrons subtracts, is unchecked, as are the density, the permittivity and the bonds.", "properties": {}}, "caveats": ["The potential feels no long-range field, and it sets where the ions near the interface end up, and so the interface's dipole. Melting eight pairs again in r²SCAN moved their mean barriers by up to 0.7 eV, and the standard errors leave that out.", "A stack has a gap if r²SCAN gives it over 0.3 eV at its one k-point. The others are averaged in, and the mean is unsound if they are the majority.", "By our own rule, a cell is partly crystallised if its cations' strongest Bragg peak is over half a perfect crystal's. Glassy ones have 0.15 to 0.4 of it, and some lie between.", "The hybrid's gaps of these glasses can miss those of real films by about 2 eV either way. Silica's is 9.9 eV against a measured 8.9 (Afanas'ev and Stesmans, 2000)."], "caution": "Some of these results are doubtful; see the notes after them.", "against_photoemission": "This very pair wasn't compared. In the check's Al₂O₃ on Ge₇Sn, the insulator's conduction edge over the channel's valence edge is within 0.1 eV of one group's measured value, and the barrier for holes is 0.97 eV above what follows from that group's gap of the insulator. This design may miss by another amount.", "this_stack": {"electron_barrier_ev": 3.449, "hole_barrier_ev": 3.451, "r2scan_gap_at_one_k_point_ev": 0.39}, "mean_of_all_stacks": {"electron_barrier_ev": 3.314, "hole_barrier_ev": 3.587, "percent_with_a_gap": 80.0}, "partly_crystallised": false, "strongest_bragg_peak_of_the_cations": 0.23, "mean_atom_of_the_channel_faces": {"bonds_to_insulator_anions": 1.938, "bonds_to_insulator_cations": 0.062, "bonds_along_the_face": 0.0, "share_with_under_four_bonds": 0.062}, "largest_force_left_ev_angstrom": 0.351, "quench_ps": 13.8, "structure_from_learned_potential": {"lattice_angstrom": [[11.592, 0.0, 0.0], [0.0, 11.592, 0.0], [0.0, 0.0, 32.908]], "sites_fractional": [["Ge", 0.9808, 0.0032, 0.4443], ["Ge", 0.298, 0.297, 0.4441], ["Ge", 0.9884, 0.4574, 0.4523], ["Ge", 0.2127, 0.7492, 0.4439], ["Ge", 0.514, 0.9788, 0.4354], ["Ge", 0.7525, 0.2848, 0.4459], ["Ge", 0.5138, 0.4925, 0.4452], ["Ge", 0.79, 0.7847, 0.4471], ["Ge", 0.1334, 0.3761, 0.4018], ["Sn", 0.3847, 0.1324, 0.3994], ["Ge", 0.1235, 0.8941, 0.3986], ["Sn", 0.3743, 0.6309, 0.4041], ["Ge", 0.6336, 0.3893, 0.3951], ["Sn", 0.8627, 0.1379, 0.3986], ["Ge", 0.6425, 0.8629, 0.3959], ["Sn", 0.9054, 0.626, 0.4064], ["Ge", 0.0081, 0.2563, 0.3546], ["Ge", 0.2513, 0.0036, 0.3531], ["Ge", 0.0101, 0.7604, 0.3539], ["Ge", 0.2485, 0.5014, 0.3549], ["Ge", 0.5129, 0.2591, 0.3524], ["Ge", 0.7488, 0.9987, 0.3517], ["Ge", 0.5024, 0.7511, 0.3537], ["Ge", 0.7602, 0.5119, 0.3542], ["Ge", 0.125, 0.125, 0.3097], ["Ge", 0.375, 0.375, 0.3097], ["Ge", 0.125, 0.625, 0.3097], ["Ge", 0.375, 0.875, 0.3097], ["Ge", 0.625, 0.125, 0.3097], ["Ge", 0.875, 0.375, 0.3097], ["Ge", 0.625, 0.625, 0.3097], ["Ge", 0.875, 0.875, 0.3097], ["Ge", 0.0041, 0.9959, 0.2671], ["Ge", 0.2459, 0.2541, 0.2671], ["Ge", 0.0041, 0.4959, 0.2671], ["Ge", 0.2459, 0.7541, 0.2671], ["Ge", 0.5041, 0.9959, 0.2671], ["Ge", 0.7459, 0.2541, 0.2671], ["Ge", 0.5041, 0.4959, 0.2671], ["Ge", 0.7459, 0.7541, 0.2671], ["Ge", 0.125, 0.375, 0.2216], ["Sn", 0.375, 0.125, 0.2216], ["Ge", 0.125, 0.875, 0.2216], ["Sn", 0.375, 0.625, 0.2216], ["Ge", 0.625, 0.375, 0.2216], ["Sn", 0.875, 0.125, 0.2216], ["Ge", 0.625, 0.875, 0.2216], ["Sn", 0.875, 0.625, 0.2216], ["Ge", 0.0041, 0.2541, 0.1761], ["Ge", 0.2459, 0.9959, 0.1761], ["Ge", 0.0041, 0.7541, 0.1761], ["Ge", 0.2459, 0.4959, 0.1761], ["Ge", 0.5041, 0.2541, 0.1761], ["Ge", 0.7459, 0.9959, 0.1761], ["Ge", 0.5041, 0.7541, 0.1761], ["Ge", 0.7459, 0.4959, 0.1761], ["Ge", 0.125, 0.125, 0.1336], ["Ge", 0.375, 0.375, 0.1336], ["Ge", 0.125, 0.625, 0.1336], ["Ge", 0.375, 0.875, 0.1336], ["Ge", 0.625, 0.125, 0.1336], ["Ge", 0.875, 0.375, 0.1336], ["Ge", 0.625, 0.625, 0.1336], ["Ge", 0.875, 0.875, 0.1336], ["Ge", 0.996, 0.0039, 0.0911], ["Ge", 0.2529, 0.2483, 0.0899], ["Ge", 0.0119, 0.4881, 0.0874], ["Ge", 0.2437, 0.7559, 0.0902], ["Ge", 0.5164, 0.9855, 0.0893], ["Ge", 0.7487, 0.2525, 0.0889], ["Ge", 0.4964, 0.503, 0.0934], ["Ge", 0.7592, 0.7426, 0.0927], ["Ge", 0.141, 0.3665, 0.0405], ["Sn", 0.3852, 0.1157, 0.0457], ["Ge", 0.119, 0.8823, 0.0488], ["Sn", 0.3641, 0.6178, 0.0443], ["Ge", 0.6238, 0.3886, 0.052], ["Sn", 0.8667, 0.1152, 0.0386], ["Ge", 0.649, 0.8591, 0.0459], ["Sn", 0.8752, 0.6134, 0.0429], ["Ge", 0.0272, 0.2283, 0.9977], ["Ge", 0.228, 0.0118, 0.0023], ["Ge", 0.0093, 0.7549, 0.0049], ["Ge", 0.2945, 0.4568, 0.992], ["Ge", 0.512, 0.2658, 0.0093], ["Ge", 0.7929, 0.9337, 0.9902], ["Ge", 0.5257, 0.7292, 0.0074], ["Ge", 0.7106, 0.5162, 1.0], ["Al", 0.9747, 0.5484, 0.543], ["Al", 0.1906, 0.8269, 0.8803], ["O", 0.864, 0.6779, 0.784], ["Al", 0.6127, 0.6421, 0.6134], ["Al", 0.1251, 0.2282, 0.677], ["Al", 0.9985, 0.1036, 0.6199], ["O", 0.3677, 0.2179, 0.7747], ["Al", 0.1587, 0.6401, 0.9328], ["O", 0.262, 0.5139, 0.9412], ["Al", 0.8124, 0.4615, 0.5922], ["Zr", 0.1556, 0.8488, 0.7774], ["Al", 0.0084, 0.3694, 0.625], ["O", 0.8292, 0.6552, 0.933], ["O", 0.4263, 0.6495, 0.7116], ["O", 0.4018, 0.3491, 0.9833], ["O", 0.096, 0.6907, 0.7738], ["Zr", 0.6778, 0.332, 0.7989], ["O", 0.3212, 0.8151, 0.7519], ["Al", 0.965, 0.3502, 0.8249], ["O", 0.2762, 0.2455, 0.5713], ["O", 0.7171, 0.0332, 0.7513], ["O", 0.075, 0.7572, 0.9067], ["Al", 0.3335, 0.2353, 0.7202], ["Al", 0.5252, 0.0205, 0.8748], ["Al", 0.1781, 0.0839, 0.9205], ["O", 0.5431, 0.9066, 0.7116], ["Zr", 0.7506, 0.7704, 0.7522], ["O", 0.0309, 0.5364, 0.9142], ["Zr", 0.3926, 0.4949, 0.6783], ["Al", 0.5004, 0.8739, 0.659], ["O", 0.6319, 0.204, 0.9838], ["O", 0.6718, 0.2456, 0.4887], ["Al", 0.697, 0.5994, 0.519], ["O", 0.0056, 0.482, 0.7412], ["O", 0.0151, 0.8366, 0.638], ["Zr", 0.3947, 0.3958, 0.7925], ["Al", 0.3141, 0.1956, 0.6179], ["Al", 0.7959, 0.0032, 0.8886], ["Al", 0.0971, 0.7457, 0.5102], ["O", 0.4794, 0.1494, 0.7033], ["O", 0.9731, 0.2927, 0.9544], ["O", 0.0412, 0.4942, 0.5], ["O", 0.2836, 0.0392, 0.6183], ["O", 0.8678, 0.9081, 0.4622], ["O", 0.803, 0.1497, 0.9127], ["O", 0.211, 0.5821, 0.8676], ["Al", 0.9936, 0.777, 0.6862], ["O", 0.3109, 0.3754, 0.8493], ["O", 0.7498, 0.7386, 0.4985], ["Zr", 0.8713, 0.0291, 0.7173], ["Al", 0.2903, 0.9422, 0.5736], ["Zr", 0.7252, 0.9917, 0.6099], ["O", 0.486, 0.378, 0.55], ["O", 0.7943, 0.4323, 0.7038], ["Zr", 0.8365, 0.5028, 0.9098], ["Al", 0.5485, 0.4763, 0.8714], ["O", 0.2178, 0.0212, 0.7989], ["O", 0.466, 0.1224, 0.5309], ["O", 0.5029, 0.5386, 0.6172], ["Al", 0.4857, 0.6128, 0.7601], ["Al", 0.467, 0.8555, 0.7548], ["Al", 0.2896, 0.7333, 0.705], ["O", 0.6554, 0.1442, 0.5892], ["O", 0.0769, 0.3918, 0.6727], ["Al", 0.0859, 0.0167, 0.5294], ["Al", 0.6699, 0.1342, 0.94], ["O", 0.1864, 0.8464, 0.5937], ["O", 0.5613, 0.744, 0.7723], ["O", 0.4484, 0.9095, 0.8938], ["O", 0.7008, 0.179, 0.8157], ["O", 0.791, 0.9944, 0.6684], ["O", 0.0264, 0.4914, 0.8216], ["O", 0.4332, 0.5822, 0.8651], ["Al", 0.3588, 0.0819, 0.7993], ["Al", 0.0835, 0.5285, 0.6964], ["Al", 0.3136, 0.1668, 0.5297], ["O", 0.0388, 0.8753, 0.5261], ["Zr", 0.4134, 0.248, 0.8852], ["O", 0.918, 0.846, 0.9691], ["Al", 0.3749, 0.8596, 0.9347], ["O", 0.6668, 0.9929, 0.8583], ["Al", 0.0553, 0.5789, 0.8645], ["Al", 0.3197, 0.6501, 0.8356], ["Al", 0.5652, 0.0521, 0.7335], ["O", 0.4262, 0.8973, 0.5668], ["O", 0.0732, 0.2343, 0.6232], ["O", 0.5277, 0.3517, 0.8359], ["O", 0.7586, 0.4366, 0.9579], ["O", 0.4586, 0.8282, 0.9761], ["O", 0.3431, 0.8402, 0.6673], ["O", 0.2799, 0.7519, 0.9171], ["O", 0.6743, 0.2364, 0.6615], ["Al", 0.7318, 0.8091, 0.5478], ["O", 0.9316, 0.6718, 0.8588], ["O", 0.6508, 0.6813, 0.5619], ["Al", 0.4381, 0.4065, 0.5989], ["O", 0.3183, 0.4266, 0.6306], ["O", 0.5169, 0.9271, 0.4836], ["Al", 0.7584, 0.2458, 0.6151], ["O", 0.0281, 0.6854, 0.5535], ["O", 0.7158, 0.3497, 0.5767], ["O", 0.9377, 0.2223, 0.7262], ["O", 0.8597, 0.3528, 0.6316], ["O", 0.4613, 0.2482, 0.6197], ["O", 0.0116, 0.0276, 0.7626], ["O", 0.6087, 0.5331, 0.4844], ["Al", 0.989, 0.5873, 0.7806], ["O", 0.1697, 0.9761, 0.8809], ["O", 0.2437, 0.768, 0.496], ["O", 0.8697, 0.3668, 0.4657], ["O", 0.4268, 0.1075, 0.8456], ["O", 0.355, 0.5798, 0.7896], ["Al", 0.5122, 0.9724, 0.5347], ["O", 0.5924, 0.7762, 0.6362], ["O", 0.2539, 0.2241, 0.4863], ["O", 0.5479, 0.1418, 0.9089], ["O", 0.2514, 0.786, 0.8318], ["O", 0.0299, 0.081, 0.4862], ["O", 0.91, 0.3459, 0.8743], ["O", 0.789, 0.8803, 0.8022], ["O", 0.8418, 0.8563, 0.5812], ["O", 0.1209, 0.6741, 0.9832], ["O", 0.6533, 0.9367, 0.5522], ["O", 0.6967, 0.4901, 0.8713], ["O", 0.0332, 0.8731, 0.8237], ["O", 0.2164, 0.5995, 0.6925], ["Zr", 0.5924, 0.2536, 0.5427], ["O", 0.9628, 0.6241, 0.6811], ["O", 0.5478, 0.4803, 0.7749], ["O", 0.4584, 0.4077, 0.9084], ["Al", 0.0055, 0.8427, 0.581], ["O", 0.2371, 0.031, 0.5338], ["O", 0.1247, 0.1118, 0.9759], ["O", 0.3467, 0.3893, 0.7285], ["O", 0.2761, 0.2169, 0.6688], ["O", 0.067, 0.7014, 0.4579], ["O", 0.7328, 0.6629, 0.7085], ["O", 0.894, 0.8486, 0.7197], ["O", 0.0472, 0.1394, 0.8939], ["Zr", 0.0535, 0.0501, 0.8373], ["Al", 0.3263, 0.4856, 0.8906], ["O", 0.9787, 0.4709, 0.5881], ["O", 0.6077, 0.6195, 0.9815], ["O", 0.0444, 0.2256, 0.809], ["O", 0.4099, 0.3896, 0.4629], ["O", 0.8532, 0.3712, 0.788], ["Al", 0.055, 0.1728, 0.7586], ["O", 0.2817, 0.1913, 0.9134], ["O", 0.8793, 0.0558, 0.8425], ["Al", 0.8986, 0.3692, 0.7359], ["O", 0.1381, 0.8207, 0.7051], ["Al", 0.9215, 0.7556, 0.9118], ["O", 0.7209, 0.9814, 0.9444], ["Al", 0.8102, 0.5699, 0.678], ["Al", 0.9329, 0.2304, 0.9083], ["Al", 0.5429, 0.1595, 0.6516], ["O", 0.863, 0.8675, 0.8832], ["Al", 0.7468, 0.0325, 0.8115], ["O", 0.8198, 0.5367, 0.542], ["Al", 0.8942, 0.8018, 0.8312], ["O", 0.2689, 0.9699, 0.9522], ["O", 0.5592, 0.0091, 0.6404], ["Zr", 0.1811, 0.9194, 0.6488], ["O", 0.1708, 0.2156, 0.7298], ["O", 0.4721, 0.9995, 0.7749], ["Al", 0.6616, 0.3485, 0.6983], ["O", 0.8534, 0.1243, 0.6105], ["O", 0.5459, 0.4319, 0.6866], ["O", 0.7526, 0.5671, 0.6277], ["O", 0.0381, 0.0124, 0.5814], ["O", 0.0588, 0.0649, 0.6693], ["O", 0.6543, 0.2763, 0.7444]]}, "structure_after_r2scan": {"lattice_angstrom": [[11.592, 0.0, 0.0], [0.0, 11.592, 0.0], [0.0, 0.0, 32.908]], "sites_fractional": [["Ge", 0.966, 0.0036, 0.443], ["Ge", 0.2858, 0.2913, 0.4418], ["Ge", 0.9774, 0.4553, 0.4506], ["Ge", 0.1998, 0.753, 0.4441], ["Ge", 0.511, 0.9821, 0.433], ["Ge", 0.7385, 0.2869, 0.4427], ["Ge", 0.4986, 0.4894, 0.4426], ["Ge", 0.7774, 0.7837, 0.4452], ["Ge", 0.1252, 0.3751, 0.4012], ["Sn", 0.3803, 0.1349, 0.3971], ["Ge", 0.1157, 0.8969, 0.3989], ["Sn", 0.3612, 0.6333, 0.4049], ["Ge", 0.6248, 0.3954, 0.393], ["Sn", 0.8545, 0.14, 0.3974], ["Ge", 0.6362, 0.8616, 0.3937], ["Sn", 0.9004, 0.629, 0.4076], ["Ge", 0.0045, 0.254, 0.3534], ["Ge", 0.2479, 0.0004, 0.3525], ["Ge", 0.0079, 0.7587, 0.3537], ["Ge", 0.2442, 0.4991, 0.3543], ["Ge", 0.5123, 0.2591, 0.3509], ["Ge", 0.7465, 0.997, 0.3506], ["Ge", 0.4957, 0.7474, 0.3531], ["Ge", 0.7598, 0.5131, 0.3534], ["Ge", 0.125, 0.125, 0.3097], ["Ge", 0.375, 0.375, 0.3097], ["Ge", 0.125, 0.625, 0.3097], ["Ge", 0.375, 0.875, 0.3097], ["Ge", 0.625, 0.125, 0.3097], ["Ge", 0.875, 0.375, 0.3097], ["Ge", 0.625, 0.625, 0.3097], ["Ge", 0.875, 0.875, 0.3097], ["Ge", 0.0041, 0.9959, 0.2671], ["Ge", 0.2459, 0.2541, 0.2671], ["Ge", 0.0041, 0.4959, 0.2671], ["Ge", 0.2459, 0.7541, 0.2671], ["Ge", 0.5041, 0.9959, 0.2671], ["Ge", 0.7459, 0.2541, 0.2671], ["Ge", 0.5041, 0.4959, 0.2671], ["Ge", 0.7459, 0.7541, 0.2671], ["Ge", 0.125, 0.375, 0.2216], ["Sn", 0.375, 0.125, 0.2216], ["Ge", 0.125, 0.875, 0.2216], ["Sn", 0.375, 0.625, 0.2216], ["Ge", 0.625, 0.375, 0.2216], ["Sn", 0.875, 0.125, 0.2216], ["Ge", 0.625, 0.875, 0.2216], ["Sn", 0.875, 0.625, 0.2216], ["Ge", 0.0041, 0.2541, 0.1761], ["Ge", 0.2459, 0.9959, 0.1761], ["Ge", 0.0041, 0.7541, 0.1761], ["Ge", 0.2459, 0.4959, 0.1761], ["Ge", 0.5041, 0.2541, 0.1761], ["Ge", 0.7459, 0.9959, 0.1761], ["Ge", 0.5041, 0.7541, 0.1761], ["Ge", 0.7459, 0.4959, 0.1761], ["Ge", 0.125, 0.125, 0.1336], ["Ge", 0.375, 0.375, 0.1336], ["Ge", 0.125, 0.625, 0.1336], ["Ge", 0.375, 0.875, 0.1336], ["Ge", 0.625, 0.125, 0.1336], ["Ge", 0.875, 0.375, 0.1336], ["Ge", 0.625, 0.625, 0.1336], ["Ge", 0.875, 0.875, 0.1336], ["Ge", 0.9947, 0.0044, 0.0915], ["Ge", 0.2496, 0.2502, 0.0898], ["Ge", 0.0089, 0.4889, 0.0877], ["Ge", 0.2429, 0.7554, 0.0904], ["Ge", 0.5117, 0.9884, 0.0892], ["Ge", 0.7455, 0.2535, 0.0893], ["Ge", 0.494, 0.5044, 0.0935], ["Ge", 0.7531, 0.7458, 0.0922], ["Ge", 0.1343, 0.3667, 0.0399], ["Sn", 0.3793, 0.1174, 0.0445], ["Ge", 0.118, 0.8831, 0.0493], ["Sn", 0.3607, 0.6182, 0.0435], ["Ge", 0.6181, 0.3876, 0.0519], ["Sn", 0.8643, 0.1167, 0.039], ["Ge", 0.6358, 0.8574, 0.045], ["Sn", 0.867, 0.6112, 0.0436], ["Ge", 0.0207, 0.2281, 0.998], ["Ge", 0.2218, 0.0116, 0.002], ["Ge", 0.0011, 0.7557, 0.0083], ["Ge", 0.2801, 0.462, 0.9914], ["Ge", 0.4994, 0.2727, 0.0086], ["Ge", 0.7749, 0.9428, 0.993], ["Ge", 0.5159, 0.7283, 0.0045], ["Ge", 0.7029, 0.5157, 0.0002], ["Al", 0.9569, 0.5432, 0.5417], ["Al", 0.1546, 0.8254, 0.8746], ["O", 0.808, 0.6264, 0.7721], ["Al", 0.59, 0.638, 0.6108], ["Al", 0.0995, 0.2225, 0.6761], ["Al", 0.972, 0.0993, 0.6188], ["O", 0.3459, 0.2123, 0.7733], ["Al", 0.135, 0.6389, 0.9287], ["O", 0.2417, 0.5133, 0.9401], ["Al", 0.7909, 0.457, 0.5898], ["Zr", 0.126, 0.848, 0.7742], ["Al", 0.9837, 0.3657, 0.6247], ["O", 0.8118, 0.657, 0.9283], ["O", 0.3979, 0.6441, 0.7096], ["O", 0.3881, 0.3551, 0.9833], ["O", 0.0488, 0.6994, 0.7701], ["Zr", 0.6559, 0.3176, 0.7969], ["O", 0.2906, 0.8116, 0.749], ["Al", 0.9433, 0.3415, 0.8237], ["O", 0.2524, 0.2388, 0.5697], ["O", 0.6919, 0.0171, 0.7503], ["O", 0.0411, 0.7513, 0.9026], ["Al", 0.3081, 0.2287, 0.7188], ["Al", 0.5076, 0.0144, 0.8727], ["Al", 0.1651, 0.0818, 0.9213], ["O", 0.5116, 0.901, 0.7088], ["Zr", 0.7223, 0.7498, 0.7504], ["O", 0.0057, 0.5338, 0.91], ["Zr", 0.3657, 0.4882, 0.6768], ["Al", 0.4737, 0.8692, 0.656], ["O", 0.6142, 0.2111, 0.9806], ["O", 0.6562, 0.2412, 0.4846], ["Al", 0.6806, 0.596, 0.5164], ["O", 0.9809, 0.4779, 0.7424], ["O", 0.9899, 0.8286, 0.6358], ["Zr", 0.37, 0.3903, 0.7907], ["Al", 0.2889, 0.1887, 0.6163], ["Al", 0.7783, 0.0035, 0.8868], ["Al", 0.0776, 0.7437, 0.5092], ["O", 0.4545, 0.1423, 0.7023], ["O", 0.9599, 0.2883, 0.9549], ["O", 0.0271, 0.4924, 0.4988], ["O", 0.2601, 0.0327, 0.6164], ["O", 0.8499, 0.9103, 0.4594], ["O", 0.7863, 0.1467, 0.9113], ["O", 0.1893, 0.5773, 0.8665], ["Al", 0.9683, 0.7675, 0.6842], ["O", 0.2911, 0.3692, 0.8485], ["O", 0.7315, 0.7367, 0.496], ["Zr", 0.8468, 0.0129, 0.7156], ["Al", 0.2671, 0.9369, 0.5713], ["Zr", 0.6982, 0.9876, 0.6074], ["O", 0.4627, 0.3693, 0.5482], ["O", 0.7692, 0.4287, 0.7026], ["Zr", 0.8173, 0.501, 0.9082], ["Al", 0.5281, 0.4738, 0.8694], ["O", 0.1954, 0.022, 0.7996], ["O", 0.4446, 0.1185, 0.5275], ["O", 0.483, 0.5322, 0.6143], ["Al", 0.4571, 0.6064, 0.7579], ["Al", 0.4379, 0.8482, 0.7522], ["Al", 0.261, 0.7281, 0.7021], ["O", 0.6311, 0.1403, 0.5855], ["O", 0.0493, 0.3853, 0.6731], ["Al", 0.0625, 0.0146, 0.5289], ["Al", 0.6532, 0.1325, 0.9392], ["O", 0.1618, 0.8418, 0.591], ["O", 0.5324, 0.7371, 0.7699], ["O", 0.4288, 0.9033, 0.8903], ["O", 0.6819, 0.1644, 0.8129], ["O", 0.7673, 0.9876, 0.6662], ["O", 0.012, 0.4764, 0.8197], ["O", 0.4109, 0.5777, 0.8632], ["Al", 0.338, 0.0774, 0.7985], ["Al", 0.0551, 0.5225, 0.6976], ["Al", 0.2919, 0.1631, 0.5277], ["O", 0.0164, 0.873, 0.5243], ["Zr", 0.3982, 0.2441, 0.884], ["O", 0.8999, 0.8482, 0.9727], ["Al", 0.3522, 0.8527, 0.9305], ["O", 0.6501, 0.9828, 0.8569], ["Al", 0.035, 0.5722, 0.8602], ["Al", 0.2968, 0.6459, 0.834], ["Al", 0.54, 0.0423, 0.732], ["O", 0.4029, 0.8937, 0.5634], ["O", 0.0469, 0.2298, 0.6224], ["O", 0.5089, 0.3474, 0.8345], ["O", 0.7501, 0.4357, 0.9581], ["O", 0.4409, 0.812, 0.9702], ["O", 0.3165, 0.8332, 0.6641], ["O", 0.2476, 0.7534, 0.913], ["O", 0.6485, 0.2325, 0.6588], ["Al", 0.7091, 0.8054, 0.5454], ["O", 0.9237, 0.663, 0.8395], ["O", 0.631, 0.6763, 0.559], ["Al", 0.4164, 0.4007, 0.5973], ["O", 0.2949, 0.4248, 0.6283], ["O", 0.4967, 0.9233, 0.4799], ["Al", 0.7329, 0.2412, 0.6124], ["O", 0.0061, 0.6822, 0.5519], ["O", 0.6944, 0.3454, 0.5734], ["O", 0.9144, 0.2156, 0.7261], ["O", 0.8345, 0.3478, 0.6294], ["O", 0.435, 0.2429, 0.619], ["O", 0.9956, 0.0117, 0.76], ["O", 0.5952, 0.5256, 0.4819], ["Al", 0.9513, 0.5864, 0.7844], ["O", 0.1543, 0.9751, 0.8821], ["O", 0.225, 0.7692, 0.4967], ["O", 0.8594, 0.3629, 0.4627], ["O", 0.4104, 0.1042, 0.8439], ["O", 0.3279, 0.5744, 0.7879], ["Al", 0.4894, 0.9686, 0.5315], ["O", 0.5652, 0.7748, 0.6313], ["O", 0.2357, 0.223, 0.4842], ["O", 0.5332, 0.1345, 0.907], ["O", 0.2265, 0.7792, 0.8284], ["O", 0.0089, 0.0811, 0.4859], ["O", 0.89, 0.34, 0.8737], ["O", 0.7804, 0.8631, 0.8009], ["O", 0.818, 0.8533, 0.5788], ["O", 0.0955, 0.6747, 0.9789], ["O", 0.6303, 0.9331, 0.5492], ["O", 0.6757, 0.4895, 0.8715], ["O", 0.0267, 0.8737, 0.8291], ["O", 0.1878, 0.5933, 0.6917], ["Zr", 0.5728, 0.2506, 0.5385], ["O", 0.9355, 0.6159, 0.6794], ["O", 0.5188, 0.4737, 0.7724], ["O", 0.4395, 0.4046, 0.9068], ["Al", 0.9812, 0.8371, 0.5789], ["O", 0.2141, 0.0276, 0.532], ["O", 0.116, 0.1103, 0.9764], ["O", 0.3196, 0.3829, 0.7272], ["O", 0.2504, 0.2132, 0.6672], ["O", 0.0529, 0.7029, 0.4564], ["O", 0.697, 0.6691, 0.6998], ["O", 0.8689, 0.8372, 0.718], ["O", 0.031, 0.1379, 0.8948], ["Zr", 0.0418, 0.0523, 0.8385], ["Al", 0.3055, 0.4802, 0.8895], ["O", 0.9578, 0.4661, 0.5869], ["O", 0.6018, 0.6178, 0.9808], ["O", 0.0219, 0.2166, 0.8075], ["O", 0.401, 0.3809, 0.4598], ["O", 0.8295, 0.3603, 0.7877], ["Al", 0.0314, 0.1607, 0.757], ["O", 0.2665, 0.1902, 0.9129], ["O", 0.8626, 0.044, 0.8407], ["Al", 0.8756, 0.3656, 0.7352], ["O", 0.1125, 0.8154, 0.7018], ["Al", 0.9008, 0.7731, 0.923], ["O", 0.7039, 0.9823, 0.9465], ["Al", 0.7819, 0.567, 0.6763], ["Al", 0.9164, 0.2292, 0.9089], ["Al", 0.5167, 0.1554, 0.6509], ["O", 0.846, 0.866, 0.8863], ["Al", 0.7292, 0.0169, 0.8092], ["O", 0.802, 0.5318, 0.5395], ["Al", 0.8852, 0.8117, 0.836], ["O", 0.2581, 0.9684, 0.9519], ["O", 0.5346, 0.006, 0.6384], ["Zr", 0.1535, 0.9134, 0.6462], ["O", 0.1478, 0.2043, 0.7286], ["O", 0.4463, 0.991, 0.7733], ["Al", 0.6376, 0.3439, 0.6963], ["O", 0.8271, 0.119, 0.6089], ["O", 0.5188, 0.4234, 0.6847], ["O", 0.729, 0.5617, 0.625], ["O", 0.0147, 0.0083, 0.5807], ["O", 0.0331, 0.0584, 0.6677], ["O", 0.6314, 0.2683, 0.7419]]}, "definitions": "The barrier for holes is the channel's valence edge less the insulator's, and that for electrons is the insulator's conduction edge less the channel's. By our own rule, the glass's valence edge passes over one filled level for every 20 anions, which in oxides usually puts it 0.2 to 0.7 eV under the highest, and with nitrogen can put it further. Its conduction edge passes over up to as many empty levels that are spread over fewer than ten atoms.", "notes_on_the_results": {"caveats": ["The channel has next to no gap in this calculation, and any that the real one has would lower the barrier for electrons."]}, "run_times": ["r²SCAN and HSE06 on the channel's crystal in our DFT code (8 atoms): 55 s on 16 vCPUs (Intel Xeon).", "melt, quench and vibrations of the glass with PET-MAD, 6 runs (117 atoms): 1,742 to 2,036 s each on 4 vCPUs (AMD EPYC).", "r²SCAN relaxation of the glass in our DFT code, 6 runs (117 atoms): 76 to 155 s each on 16 vCPUs (AMD EPYC).", "levels of the glass in our DFT code, once with HSE06 and twice with dielectric-dependent PBE0, 6 runs (117 atoms): 183 to 351 s each on 16 vCPUs (AMD EPYC, Intel Xeon).", "melt and quench of the insulator on the channel with PET-MAD, 10 runs (260 atoms): 1,237 to 2,279 s each on 16 vCPUs (AMD EPYC).", "r²SCAN relaxation of the stack in our DFT code, 10 runs (260 atoms): 225 to 798 s each on 16 vCPUs (AMD EPYC, Intel Xeon)."]}